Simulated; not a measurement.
{"formula": "In", "space_group": "R-3m", "property": "relaxed structure and formation energy", "method": {"name": "r²SCAN", "program": "dft", "known_error": "On elements in our tests, it missed measured volumes by 1.5% on average. Its competing phases and elements may have used any of our builds. Put on one zero, their energies agreed within 0.13 meV per atom in nine of ten, but about one magnetic run in fifty ended in another state."}, "notes": ["A learned potential took the relaxation's first steps, and DFT finished it. No distortion of lower symmetry was looked for, except any that an order of spins or orbitals brings, so the crystal may be unstable against one.", "The hull is built from a list of measured and predicted phases of these elements, in the same method. Most of those were relaxed by a learned potential and then loosely by DFT, which in a few left the potential's cell as it was.", "The states at the Fermi level are averaged over about 0.1 eV.", "A label such as In1 counts that element's sites, in the structure's order.", "The relaxed crystal is itself among the listed phases, one from the Materials Project."], "caution": "Some of these results are doubtful; see the notes after them.", "values": {"formation_energy_eV_per_atom": 0.009, "cohesive_energy_eV_per_atom": 2.39, "band_gap_eV": 0.0, "states_at_fermi_level_per_eV_per_atom": 0.46, "unenhanced_sommerfeld_coefficient_mJ_per_K2_per_mol_of_atoms": 1.08, "density_g_per_cm3": 7.24, "volume_Å3_per_atom": 26.33, "magnetic_order": "none", "dimensions_of_bonding": 3, "is_polar": false, "nearest_neighbours_Å": {"In–In": 3.33}, "neighbours": {"In1": "12 In (6 at 3.33 and 6 at 3.35 Å) [cuboctahedron]", "In2": "12 In (6 at 3.33, 3 at 3.34 and 3 at 3.35 Å) [anticuboctahedron]"}}, "measured": ["Measured on In (tetragonal, I4/mmm): Sommerfeld coefficient 1.6 mJ/(K²·mol of atoms).", "Measured on In (I4/mmm): Sommerfeld coefficient 1.69 mJ/(K² mol of atoms) (from the heat capacity).", "Measured on In (face-centered tetragonal, I4/mmm): Sommerfeld coefficient 1.7 mJ/(K²·mol of atoms).", "Measured on In (I4/mmm): band gap 0 eV (a metal, no gap).", "Measured on In (phase not stated): band gap 0 eV (a metal, no gap).", "Measured on In (tetragonal, I4/mmm): cohesive energy 2.52 eV per atom.", "Measured on In (tetragonal, I4/mmm): cohesive energy 2.49 eV per atom.", "Measured on In (distorted cubic close-packed, I4/mmm): density 7.29 g/cm³ (298 K).", "Measured on In (face-centred tetragonal, I4/mmm): density 7.29 g/cm³ (293 K, X-ray diffraction).", "Measured on In (I4/mmm): volume 26.14 Å³/atom (diffraction).", "Measured on In (I4/mmm): volume 25.49 Å³/atom (diffraction).", "Measured on In (I4/mmm): volume 26.02 Å³/atom (diffraction)."], "structure": {"cell": {"a": 3.329, "c": 24.692}, "sites": [["In", "3a", 0, 0, 0], ["In", "6c", 0, 0, 0.222]], "relaxed_in": "r²SCAN", "before_relaxation": {"source": "a calculated one from the Alexandria database", "space_group": "R-3m", "cell": {"a": 3.422, "c": 24.113}, "sites": [["In", "3a", 0, 0, 0], ["In", "6c", 0, 0, 0.2219]]}}, "notes_on_the_results": {"notes": ["In a separate calculation of its elastic constants at 0 K, a strain lowered the structure's energy, so it came out mechanically unstable. These values are for it undistorted.", "The formation energy is relative to tetragonal In.", "Another structure of this formula, a measured one (COD 2100456) in space group I4/mmm, lies 9 meV per atom below the crystal. That structure has a formation energy of 0.000 eV per atom and 26.2 Å³ per atom, and is listed with 1 atom in its primitive cell. On its own mesh of k-points, that structure's gap is zero in r²SCAN.", "No moments survive from a start with parallel spins."]}, "run_times": {"relaxation_and_ground_state": ["The learned potential PET-MAD, first guess at the structure, which DFT may not use (3 atoms): 15 s on 4 vCPUs (AMD EPYC).", "r²SCAN single point (3 atoms, 121 k-points, spin-polarised): 4 s on 4 vCPUs (AMD EPYC).", "r²SCAN relaxation (3 atoms, 578 k-points, 6 steps): 13 s on 4 vCPUs (AMD EPYC).", "r²SCAN relaxation (3 atoms, 3,200 k-points, 6 steps): 12 s on 16 vCPUs (AMD EPYC).", "r²SCAN single point with band energies (3 atoms, 722 k-points, bands at 319 k-points): 11 s on 4 vCPUs (AMD EPYC).", "Together these used 6.1 vCPU-minutes."]}}